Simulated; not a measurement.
{"formula": "RbLiLa2S4", "space_group": "Cmcm", "property": "orbital make-up of the electronic states", "method": {"name": "r²SCAN+rVV10, with Löwdin's projections of the states", "program": "our DFT code", "known_error": "In our tests on 61 crystals, our DFT code and VASP agreed within 0.05 eV on a centre and 1 point on a share nine times in ten, but another choice of orbitals often changes a share by 10 to 60% of itself, and typically moves a centre by 0.1 eV, or by 0.3 for an early metal's d and 0.7 for a metal's p."}, "notes": ["Our DFT code projects the states on free atoms' orbitals, made orthogonal by Löwdin's method, and our own script averages over energy, so counts and shares are approximate.", "A shell's centre is the mean energy of the middle 80% of its filled states, over all its element's atoms, and its marks are the means around their 10% and 90% points. Its count includes its share of the bonds, so a formally empty shell has one too.", "Energies are from the valence-band top, and states are counted down to −12 eV, or −17 for Rb 4p, La 5d and S 3p. A shell may have gaps between its marks, so its centre is a mean and needn't be a level. Weight in a distant band can pull a mark far out, and the centre too.", "The shares of the highest filled and the lowest empty state are means over any states that are degenerate with them. Those within 0.3 eV can differ, since a flatter band nearby can outweigh that state.", "The rest of the states lies in shells that aren't named, such as most elements' outer s, or in no orbital, as between the atoms. Most metals' empty p shells aren't projected on, so their neighbours' counts and shares take in part of that weight.", "The d shell of La is wide enough to take in part of the neighbours' states, so its weight in the filled states can be too high.", "The f shell of La is empty in the free atom, so its count is mixed in from other states, and its weight in the filled states depends much on the projection.", "r²SCAN puts the empty f levels of La too low, so their share of the lowest empty states can be too high.", "These states are calculated without spin–orbit coupling, which would split Rb 4p.", "The remaining notes are on the crystal's structure and ground state.", "The gap in r²SCAN+rVV10 is typically 20 to 30% too narrow, by our tests."], "values": {"filled_shells": {"Rb 4p": {"electrons_per_atom": 6.0, "centre_eV": -9.56, "lower_mark_eV": -9.8, "upper_mark_eV": -9.5}, "La 5d": {"electrons_per_atom": 1.8, "centre_eV": null, "lower_mark_eV": null, "upper_mark_eV": -0.8}, "La 4f": {"electrons_per_atom": 0.2, "centre_eV": -0.78, "lower_mark_eV": -3.8, "upper_mark_eV": -0.2}, "S 3p": {"electrons_per_atom": 4.9, "centre_eV": -1.17, "lower_mark_eV": -2.2, "upper_mark_eV": -0.3}}, "shares_within_0.3_eV_of_the_valence_band_top_percent": {"S 3p": 91, "La 4f": 4, "La 5d": 2, "the rest": 3}, "shares_within_0.3_eV_of_the_conduction_band_bottom_percent": {"La 5d": 76, "La 4f": 8, "S 3p": 7, "the rest": 9}, "shares_of_the_highest_filled_state_percent": {"S 3p": 92, "La 4f": 5, "La 5d": 1, "the rest": 2}, "shares_of_the_lowest_empty_state_percent": {"La 5d": 78, "S 3p": 6, "La 4f": 5, "the rest": 11}}, "structure": {"cell": {"a": 4.244, "b": 14.132, "c": 14.402}, "sites": [["Rb", "4c", 0, 0.1061, 0.25], ["Li", "4c", 0, 0.8334, 0.25], ["La", "8f", 0, 0.3664, 0.0598], ["S", "4a", 0, 0, 0], ["S", "4c", 0, 0.4207, 0.25], ["S", "8f", 0, 0.2598, 0.61]], "relaxed_in": "r²SCAN+rVV10", "starting_structure": "a calculated one from the Alexandria database"}, "ground_state": {"method": "r²SCAN+rVV10", "program": "our DFT code", "energy_above_hull_meV_per_atom": 5, "magnetic_order": "none"}, "notes_on_the_results": {"notes": ["Part of La 5d lies far down, among the s bands, which pull its lower mark down to −10.9 eV, and can pull its centre too, which comes out at −2.60 eV, so neither is given as a value.", "The highest energy at which Rb 4p holds most of the states is −9.38 eV, and the next band begins 6.85 eV above that."]}, "run_times": {"this_property": ["Our DFT code, r²SCAN+rVV10 single point with density of states (16 atoms, 108 k-points, 784-point k-mesh for the density of states): 57 s on 16 vCPUs (Intel Xeon)."]}}